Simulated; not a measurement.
{"formula": "NaSCN·2H2O", "space_group": "C2/c", "property": "relaxed structure and formation energy", "method": {"name": "r²SCAN+rVV10", "program": "dft", "known_error": "On molecular and organic crystals with hydrogen in our tests, none with a Hubbard U, it put 14 formation energies 0.1 eV per atom below their measured enthalpies, and made volumes 5% too small, on average. Its competing phases and elements may have used any of our builds. Put on one zero, their energies agreed within 0.13 meV per atom in nine of ten, but about one magnetic run in fifty ended in another state."}, "notes": ["A learned potential took the relaxation's first steps, and DFT finished it. No distortion of lower symmetry was looked for, except any that an order of spins or orbitals brings, so the crystal may be unstable against one.", "The hull is built from a list of measured and predicted phases of these elements, in the same method. Most of those were relaxed by a learned potential and then loosely by DFT, which in a few left the potential's cell as it was.", "The formation energy leaves out zero-point energy, which matters with so much hydrogen.", "A label such as Na1 counts that element's sites, in the structure's order.", "The formation energy is relative to bcc Na, graphite, O₂ molecules, N₂ molecules, H₂ molecules and orthorhombic S₈.", "Our list of phases has no other structure of this formula, so none was compared.", "The gap in r²SCAN+rVV10 is typically 20 to 30% too narrow, by our tests."], "values": {"formation_energy_eV_per_atom": -0.821, "energy_above_hull_meV_per_atom": 89, "cohesive_energy_eV_per_atom": 4.0, "band_gap_eV": 4.51, "gap_is_direct": false, "least_direct_gap_eV": 4.58, "density_g_per_cm3": 1.63, "volume_Å3_per_atom": 11.9, "magnetic_order": "none", "dimensions_of_bonding": 1, "is_polar": false, "nearest_neighbours_Å": {"O–H": 0.97, "C–N": 1.18, "C–S": 1.63, "Na–O": 2.38}, "neighbours": {"Na1": "2 O at 2.38 Å and 4 N (2 at 2.48 and 2 at 2.50 Å) [NaO₂N₄ octahedron, angles 85 to 95°]", "Na2": "4 O (2 at 2.39 and 2 at 2.46 Å) and 2 N at 2.47 Å [NaO₄N₂ octahedron, angles 84 to 99°]", "C": "1 N at 1.18 Å and 1 S at 1.63 Å (N–C–S 178°)", "O1": "2 H at 0.98 Å (102° apart) and 2 Na at 2.38 and 2.39 Å (Na–O–Na 98°)", "O2": "2 H at 0.97 and 0.98 Å (105° apart) and 1 Na at 2.46 Å", "N": "1 C at 1.18 Å and 3 Na (1 at 2.47, 1 at 2.48 and 1 at 2.50 Å)", "H1, H2 and H3": "1 O at 0.97 to 0.98 Å, facing 1 S at 2.27 to 2.48 Å (O–H···S 150 to 165°)", "H4": "1 O at 0.98 Å, facing 1 O at 1.85 Å (O–H···O 170°)", "S": "1 C at 1.63 Å"}, "shortest_distances_of_other_pairs_Å": {"Na–Na": 3.59}, "lowest_mixture_of_other_formulas": [{"formula": "(NH4)2S", "space_group": "Fm-3m", "share_of_atoms": 0.55, "formation_energy_eV_per_atom": -0.377, "structure_is_from": "OQMD"}, {"formula": "Na2SO4", "space_group": "Fddd", "share_of_atoms": 0.35, "formation_energy_eV_per_atom": -2.009, "structure_is_from": "the Materials Project"}, {"formula": "C", "share_of_atoms": 0.1}], "energy_above_that_mixture_meV_per_atom": 89}, "measured": ["Measured at an unlisted temperature: a = 12.052 Å, b = 13.763 Å, c = 6.386 Å and β = 109.61° (Mereiter et al., Zeitschrift für Kristallographie 169, 95, 1984; COD 8104450). The relaxed volume is 4.6% smaller. In the measured cell, the relaxed fractional coordinates put every atom within 0.12 Å of its measured place. One C atom's nearest N in the measured crystal lies at 1.15 Å, and in the relaxed one those two lie 1.18 Å apart. Either the calculation or the measurement may be at fault, since published coordinates are often much less sure than the cell.", "Measured: volume 12.47 Å³/atom (diffraction)."], "structure": {"cell": {"a": 11.972, "b": 13.67, "c": 6.222, "beta": 110.73}, "sites": [["Na", "4e", 0, 0.0661, 0.25], ["Na", "4e", 0, 0.8033, 0.25], ["C", "8f", 0.2252, 0.0727, 0.7051], ["O", "8f", 0.1154, 0.1875, 0.1507], ["O", "8f", 0.1361, 0.3303, 0.7426], ["N", "8f", 0.1224, 0.0657, 0.6701], ["H", "8f", 0.1164, 0.255, 0.2019], ["H", "8f", 0.1238, 0.3776, 0.8492], ["H", "8f", 0.1243, 0.3676, 0.6026], ["H", "8f", 0.1996, 0.1756, 0.1743], ["S", "8f", 0.1312, 0.4204, 0.2418]], "relaxed_in": "r²SCAN+rVV10", "before_relaxation": {"source": "a measured one from the Crystallography Open Database", "space_group": "C2/c", "cell": {"a": 12.052, "b": 13.763, "c": 6.386, "beta": 109.61}, "sites": [["Na", "4e", 0, 0.0662, 0.25], ["Na", "4e", 0, 0.7995, 0.25], ["C", "8f", 0.2224, 0.0739, 0.7198], ["O", "8f", 0.113, 0.1866, 0.1413], ["O", "8f", 0.1353, 0.3335, 0.7427], ["N", "8f", 0.1214, 0.0666, 0.6624], ["H", "8f", 0.1161, 0.2532, 0.1871], ["H", "8f", 0.122, 0.3814, 0.8411], ["H", "8f", 0.127, 0.368, 0.6076], ["H", "8f", 0.1939, 0.1712, 0.1637], ["S", "8f", 0.1341, 0.4183, 0.2486]]}}, "notes_on_the_results": {"notes": ["Through its 2 O and 4 N, Na1 shares edges with 5 Na. Through its 4 O and 2 N, Na2 shares edges with 3 Na. That count leaves out C and S.", "The strongest bonds, judged by their lengths, form chains, and the shortest contact between those is O–H at 1.85 Å. Between atoms other than H it is O–O at 2.82 Å.", "The relaxed crystal is itself among the listed phases, one from the Materials Project, and the Materials Project or the COD lists a sample in its space group.", "No moments survive from a start with parallel spins.", "The band gap is indirect, from the zone-boundary point k = (0.5, 0.5, 0) to Γ. The least direct gap lies at Γ. Here k is in the reciprocal axes of the conventional cell."]}, "run_times": {"relaxation_and_ground_state": ["The learned potential PET-MAD, first guess at the structure, which DFT may not use (40 atoms): 13 s on 4 vCPUs (AMD EPYC).", "r²SCAN+rVV10 single point (40 atoms, 24 k-points, spin-polarised): 13 s on 16 vCPUs (AMD EPYC).", "r²SCAN+rVV10 relaxation, 2 runs (40 atoms): 18 s (24 k-points, 9 steps) and 18 s (90 k-points, 2 steps) on 16 vCPUs (AMD EPYC).", "r²SCAN+rVV10 single point with band energies, 2 runs (40 atoms, 24 k-points): 10 s (bands at 27 k-points) and 16 s (bands at 71 k-points) on 16 vCPUs (AMD EPYC).", "Together these used 21 vCPU-minutes."]}}